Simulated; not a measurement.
{"material": "amorphous SiO₂/largely crystalline HfO₂ with an oxide layer of 75% Nb and 25% La", "family": "dipole layers between amorphous silica and largely crystalline hafnia", "design": {"dopant": "Nb", "codopant": "La", "share": 25}, "added_cations_1e14_per_cm2": {"La": 1.81, "Nb": 5.44}, "method": "Learned potentials made this structure. NEP89 quenched the two films, and PET-MAD relaxed them, and then, with every mass set to 25 u, melted the middle of the stack at 5000 K, held it at 3200 K for 4.5 ps, cooled it to 1400 K in 9 ps and then to 100 K, and relaxed it. r²SCAN at 500 eV (PAW, Γ point, dipole correction) then relaxed it for up to 12 steps, towards 0.12 eV/Å. Atoms tagged 0 stayed where the potentials put them, and those tagged 2 moved as one body. The undoped stacks' and crystalline oxides' values were calculated beforehand in the DFT code, with the same PAW files. A threshold shift is the vacuum step of a blank, which is the same stack with a layer of HfO₂, less this stack's.", "check_against_measurements": "This method missed its check: for six elements, differences between mean shifts were 0.32 V off, where 0.25 was allowed and predicting no change gives 0.44. That supports a large change's direction, and not its size. The other quantities are unchecked. No measured shift was compared for Nb.", "limits": "There is no silicon channel, gate metal or fixed charge, and the layer was put at the interface by hand. The potentials have no explicit long-range electrostatics. PET-MAD's energies favour large dipoles more than r²SCAN's do, so it probably exaggerates differences between layers. The slab's free faces can set its gap. The melt's height is fixed by an assumed volume for each oxide, which the added thickness mostly repeats.", "note": "This is one small glass. Its step scatters from glass to glass by 0.6 to 1.2 V, depending on the layer, so only the mean of many is a prediction. A state's shares are as the DFT code divides it among the atoms, and another division would give other shares.", "zero_of_the_shifts": "The blank only adds HfO₂ to HfO₂, which should shift nothing, yet its vacuum step lies 0.26 ± 0.05 V from that of the stack with no layer, for an unknown cause. So the zero of these shifts is unsure by about that much, and those from the blank were mostly more negative than the measured ones. This layer's mean shift is negative from the blank and positive from the stack with no layer, so the calculation doesn't show which way it moves a threshold.", "threshold_shift_of_all_cells_V": {"mean": -0.256, "standard_error": 0.071, "cells": 127, "mean_from_the_stack_with_no_layer": 0.009}, "r2SCAN": {"vacuum_step_hafnia_less_silica_eV": -1.987, "slab_gap_eV": 3.154, "highest_filled_state_shares": {"O": 0.94, "Si": 0.05, "Hf": 0.0, "Nb": 0.0, "La": 0.0}, "lowest_empty_state_shares": {"O": 0.31, "Si": 0.0, "Hf": 0.11, "Nb": 0.57, "La": 0.0}, "threshold_shift_V": 0.417, "largest_force_left_eV_per_angstrom": 0.372, "dopants": {"La": {"effective_coordination_number": 5.64, "oxygen_bond_angstrom": 2.469, "share_of_its_oxygens_on_Si": 0.45, "share_of_its_oxygens_on_Hf": 0.36}, "Nb": {"effective_coordination_number": 4.4, "oxygen_bond_angstrom": 1.902, "share_of_its_oxygens_on_Si": 0.25, "share_of_its_oxygens_on_Hf": 0.61}}, "Si_O_Si_bridges": 44, "oxygens_on_one_Si": 9, "O_O_bonds": 0}, "structure_from_the_learned_potentials": {"cell_angstrom": [10.5, 10.5, 30.0], "elements": "O Si Si O O Si Si O O Si O O O O O O Si Si O O O O O Si O O O O O Si O O Si Si Si O O O O O Si O Si O O Si O Si O O O O O O Si Si Si O Si O Si O O O O O Si Si Si O O O O O O O Hf O O Hf Hf O Hf O Hf O O Hf O O O Hf O O Hf O Hf O O Hf O O O O Hf O O O Hf Hf O O O Hf O Hf O Hf O O O Hf O Hf O Hf O O O Hf O O Hf O O Hf O Hf O O O Hf O O O O O O O O Nb O O O La O Nb Nb O O O La O O Nb Nb Nb O O O", "tags": "01110110100100100000110011110000010110001101001101000110001101001101100012212112121121211212222111121122221221122221211121122112121112212211212211111111111111111111111111", "positions_angstrom": [[3.617, 1.126, 7.524], [8.909, 1.499, 12.059], [6.094, 10.127, 10.93], [7.149, 0.185, 9.768], [2.63, 7.328, 5.697], [6.825, 5.569, 11.929], [2.971, 2.458, 11.63], [6.095, 4.151, 5.934], [6.747, 6.234, 13.47], [1.507, 3.139, 6.32], [9.418, 0.23, 6.151], [1.798, 8.207, 10.091], [2.141, 4.634, 6.081], [0.182, 6.115, 6.143], [6.299, 2.79, 10.174], [10.441, 2.784, 5.988], [6.279, 2.517, 6.124], [1.749, 6.162, 6.473], [7.219, 9.412, 7.003], [8.988, 1.961, 8.074], [2.313, 1.534, 12.852], [7.09, 9.357, 12.035], [2.459, 2.173, 5.423], [8.832, 9.543, 7.104], [6.555, 4.053, 12.264], [2.993, 6.736, 11.786], [9.199, 8.181, 10.901], [9.374, 10.485, 12.487], [9.32, 8.074, 6.708], [2.61, 7.685, 8.793], [4.846, 8.746, 6.464], [6.202, 2.205, 7.723], [6.778, 5.261, 6.925], [5.652, 5.824, 14.64], [9.443, 6.507, 7.079], [9.266, 1.535, 10.487], [5.353, 0.872, 11.594], [1.699, 2.822, 7.915], [9.465, 6.393, 8.711], [7.808, 2.2, 5.673], [8.702, 9.028, 12.214], [5.796, 6.408, 10.985], [3.26, 8.761, 6.24], [0.349, 6.15, 10.894], [5.09, 1.649, 5.408], [9.194, 1.832, 6.449], [2.834, 1.833, 10.117], [1.495, 7.21, 11.34], [9.324, 9.931, 8.602], [8.291, 5.79, 11.213], [3.969, 6.852, 9.106], [2.619, 8.9, 7.718], [6.53, 4.688, 8.424], [1.044, 7.76, 12.806], [5.988, 2.51, 11.753], [3.077, 2.262, 8.551], [6.088, 8.315, 7.37], [6.265, 6.781, 6.88], [9.392, 6.631, 10.34], [4.395, 3.526, 20.103], [3.602, 1.123, 5.893], [4.412, 3.015, 12.045], [8.343, 5.433, 6.58], [1.749, 6.509, 8.081], [5.778, 4.346, 15.276], [1.722, 7.333, 15.132], [5.746, 3.326, 8.802], [8.607, 0.8, 9.218], [5.093, 7.553, 10.108], [5.972, 8.356, 9.003], [3.092, 10.142, 5.39], [4.138, 3.494, 8.651], [6.792, 2.644, 21.004], [0.368, 7.866, 22.586], [0.417, 9.618, 24.541], [10.378, 3.153, 17.146], [1.783, 9.616, 23.066], [6.91, 6.024, 21.013], [1.319, 8.182, 18.961], [7.032, 2.609, 23.085], [0.062, 8.059, 20.499], [5.62, 0.864, 22.596], [1.73, 4.447, 16.775], [9.55, 4.823, 18.992], [9.623, 4.36, 24.177], [4.779, 2.491, 17.622], [8.475, 9.614, 24.606], [8.186, 9.592, 18.082], [0.583, 1.599, 14.926], [8.143, 4.359, 22.798], [9.823, 2.658, 12.762], [7.031, 6.11, 23.084], [3.218, 9.614, 24.6], [8.477, 6.113, 24.606], [1.782, 2.615, 23.063], [6.778, 9.593, 20.952], [1.358, 8.16, 16.935], [9.614, 9.858, 20.091], [0.509, 6.079, 17.031], [7.035, 9.611, 23.08], [1.594, 9.636, 20.969], [7.064, 3.92, 18.819], [5.661, 2.609, 24.557], [5.616, 4.359, 22.598], [1.781, 6.116, 23.066], [2.898, 7.866, 22.782], [3.327, 5.652, 16.944], [8.146, 7.861, 22.793], [9.622, 7.862, 24.176], [2.948, 9.507, 19.379], [1.695, 0.865, 18.878], [5.617, 7.855, 22.598], [8.476, 2.609, 24.61], [9.624, 0.863, 24.175], [5.662, 6.108, 24.557], [0.326, 0.896, 20.446], [0.366, 4.365, 22.585], [3.158, 2.446, 18.919], [0.946, 6.158, 20.848], [4.042, 8.745, 13.921], [0.419, 2.615, 24.542], [0.528, 4.25, 20.354], [9.766, 8.235, 17.038], [4.365, 4.363, 24.178], [5.661, 9.612, 24.547], [4.706, 6.968, 17.508], [7.361, 0.872, 18.874], [2.9, 0.864, 22.78], [9.711, 2.514, 20.07], [4.365, 7.862, 24.178], [7.609, 2.484, 16.527], [4.191, 0.676, 19.66], [8.697, 2.672, 18.234], [2.896, 4.368, 22.782], [0.418, 6.113, 24.543], [6.065, 0.878, 20.386], [0.371, 0.869, 22.584], [4.366, 0.862, 24.177], [5.501, 1.233, 14.989], [1.88, 4.12, 18.844], [8.148, 0.862, 22.79], [6.028, 7.757, 20.336], [3.219, 2.615, 24.593], [3.219, 6.116, 24.598], [4.872, 8.963, 10.932], [9.633, 0.779, 17.699], [7.466, 9.772, 16.326], [1.374, 10.049, 16.49], [4.128, 5.905, 14.057], [1.693, 2.581, 20.924], [5.843, 2.617, 16.105], [5.726, 7.008, 15.774], [6.441, 8.362, 18.454], [1.885, 3.69, 11.929], [9.923, 6.638, 14.536], [5.25, 6.027, 19.184], [0.744, 1.314, 16.732], [1.033, 2.869, 13.463], [1.137, 4.338, 14.72], [4.162, 8.334, 20.265], [8.735, 8.239, 13.621], [6.29, 9.572, 14.514], [7.386, 1.781, 12.454], [2.356, 2.473, 16.901], [9.275, 6.338, 17.863], [2.985, 7.351, 13.649], [6.022, 4.394, 20.235], [8.328, 5.918, 16.403], [8.882, 7.523, 19.374], [3.413, 8.516, 17.562]]}, "structure_after_r2SCAN": {"cell_angstrom": [10.5, 10.5, 30.0], "elements": "O Si Si O O Si Si O O Si O O O O O O Si Si O O O O O Si O O O O O Si O O Si Si Si O O O O O Si O Si O O Si O Si O O O O O O Si Si Si O Si O Si O O O O O Si Si Si O O O O O O O Hf O O Hf Hf O Hf O Hf O O Hf O O O Hf O O Hf O Hf O O Hf O O O O Hf O O O Hf Hf O O O Hf O Hf O Hf O O O Hf O Hf O Hf O O O Hf O O Hf O O Hf O Hf O O O Hf O O O O O O O O Nb O O O La O Nb Nb O O O La O O Nb Nb Nb O O O", "tags": "01110110100100100000110011110000010110001101001101000110001101001101100012212112121121211212222111121122221221122221211121122112121112212211212211111111111111111111111111", "positions_angstrom": [[3.617, 1.126, 7.524], [8.979, 1.433, 12.088], [6.096, 10.097, 10.942], [7.198, 0.166, 9.82], [2.63, 7.328, 5.697], [6.892, 5.555, 11.875], [3.106, 2.232, 11.596], [6.095, 4.151, 5.934], [6.9, 6.113, 13.471], [1.507, 3.139, 6.32], [9.418, 0.23, 6.151], [1.889, 8.137, 10.176], [2.141, 4.634, 6.081], [0.182, 6.115, 6.143], [6.343, 2.765, 10.144], [10.441, 2.784, 5.988], [6.279, 2.517, 6.124], [1.749, 6.162, 6.473], [7.219, 9.412, 7.003], [8.988, 1.961, 8.074], [2.605, 1.136, 12.732], [7.058, 9.255, 12.022], [2.459, 2.173, 5.423], [8.832, 9.543, 7.104], [6.558, 4.058, 12.22], [3.029, 6.393, 11.737], [9.206, 8.15, 10.785], [9.37, 10.37, 12.4], [9.32, 8.074, 6.708], [2.61, 7.685, 8.793], [4.846, 8.746, 6.464], [6.202, 2.205, 7.723], [6.778, 5.261, 6.925], [6.006, 5.311, 14.619], [9.443, 6.507, 7.079], [9.325, 1.54, 10.507], [5.416, 0.869, 11.605], [1.699, 2.822, 7.915], [9.465, 6.393, 8.711], [7.808, 2.2, 5.673], [8.678, 8.954, 12.079], [5.83, 6.462, 11.026], [3.26, 8.761, 6.24], [0.382, 6.131, 10.911], [5.09, 1.649, 5.408], [9.194, 1.832, 6.449], [2.908, 1.713, 10.066], [1.578, 7.105, 11.408], [9.324, 9.931, 8.602], [8.316, 5.733, 11.117], [3.969, 6.852, 9.106], [2.619, 8.9, 7.718], [6.53, 4.688, 8.424], [1.278, 7.601, 12.925], [6.055, 2.496, 11.723], [3.077, 2.262, 8.551], [6.088, 8.315, 7.37], [6.265, 6.781, 6.88], [9.442, 6.587, 10.318], [5.353, 2.711, 20.124], [3.602, 1.123, 5.893], [4.465, 2.969, 12.008], [8.343, 5.433, 6.58], [1.749, 6.509, 8.081], [6.373, 3.813, 15.13], [2.033, 6.618, 15.113], [5.746, 3.326, 8.802], [8.637, 0.807, 9.236], [5.094, 7.558, 10.102], [5.972, 8.356, 9.003], [3.092, 10.142, 5.39], [4.138, 3.494, 8.651], [7.819, 1.86, 20.986], [1.418, 7.084, 22.563], [1.466, 8.835, 24.518], [11.312, 2.428, 17.161], [2.832, 8.834, 23.043], [7.922, 5.223, 20.999], [2.395, 7.417, 18.985], [8.081, 1.827, 23.062], [1.13, 7.247, 20.505], [6.67, 0.082, 22.573], [2.425, 3.667, 16.785], [10.442, 3.954, 19.04], [10.673, 3.578, 24.154], [5.668, 2.048, 17.53], [9.525, 8.831, 24.583], [9.163, 8.913, 17.914], [1.167, 0.828, 14.912], [9.192, 3.577, 22.775], [9.991, 2.304, 13.022], [8.081, 5.328, 23.061], [4.268, 8.832, 24.578], [9.527, 5.331, 24.583], [2.832, 1.833, 23.041], [7.78, 8.837, 20.934], [2.424, 7.201, 16.98], [10.693, 9.044, 20.076], [1.335, 5.319, 17.302], [8.084, 8.829, 23.057], [2.701, 8.882, 20.964], [8.01, 3.145, 18.831], [6.711, 1.827, 24.534], [6.665, 3.576, 22.575], [2.831, 5.334, 23.043], [3.947, 7.084, 22.759], [3.846, 5.436, 17.103], [9.196, 7.079, 22.77], [10.671, 7.08, 24.153], [3.944, 8.832, 19.31], [2.698, 0.07, 18.832], [6.667, 7.072, 22.575], [9.526, 1.827, 24.587], [10.673, 0.08, 24.152], [6.712, 5.325, 24.534], [1.35, 0.102, 20.433], [1.416, 3.582, 22.562], [4.117, 1.708, 18.858], [2.045, 5.343, 20.844], [4.336, 8.121, 13.96], [1.468, 1.833, 24.519], [1.512, 3.464, 20.339], [10.676, 7.523, 17.282], [5.414, 3.581, 24.156], [6.71, 8.829, 24.524], [5.468, 6.372, 17.71], [8.283, 0.138, 18.774], [3.949, 0.081, 22.757], [10.707, 1.671, 20.032], [5.414, 7.08, 24.156], [8.477, 1.959, 16.498], [5.232, -0.05, 19.567], [9.633, 1.95, 18.224], [3.945, 3.586, 22.759], [1.467, 5.331, 24.52], [7.079, 0.128, 20.355], [1.42, 0.087, 22.561], [5.416, 0.08, 24.154], [6.352, 0.546, 15.137], [2.858, 3.338, 18.831], [9.198, 0.079, 22.767], [7.176, 6.978, 20.284], [4.269, 1.832, 24.57], [4.268, 5.334, 24.575], [4.838, 8.974, 10.907], [10.544, 0.058, 17.612], [8.556, 8.729, 16.08], [2.164, 9.173, 16.42], [4.454, 5.367, 14.128], [2.691, 1.8, 20.901], [6.722, 2.097, 16.012], [6.242, 6.388, 15.856], [7.686, 7.569, 18.447], [1.909, 3.311, 12.017], [10.08, 7.107, 14.903], [6.26, 5.207, 19.16], [1.682, 0.457, 16.619], [1.312, 2.318, 13.538], [1.891, 3.539, 14.847], [5.301, 7.486, 19.806], [8.721, 8.097, 13.435], [6.645, 8.793, 14.598], [7.473, 1.834, 12.44], [3.23, 1.697, 16.827], [10.099, 5.573, 18.028], [3.239, 6.767, 13.619], [6.964, 3.622, 20.233], [9.084, 5.423, 16.553], [9.92, 6.548, 19.695], [4.349, 8.064, 17.426]]}, "run_times": ["melt and quench of 2 cells with the learned potential PET-MAD, 64 runs (170 atoms): 2,543 to 5,488 s each on 4 vCPUs (AMD EPYC, Intel Xeon).", "r²SCAN relaxation, 128 runs (170 atoms): 110 to 845 s each on 16 vCPUs (AMD EPYC, Intel Xeon).", "HSE06 single point, 4 runs (170 atoms): 463 to 545 s each on 16 vCPUs (AMD EPYC)."]}